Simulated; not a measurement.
{"material": "amorphous SiO₂/largely crystalline HfO₂ with an oxide layer of 75% Gd and 25% Be", "family": "dipole layers between amorphous silica and largely crystalline hafnia", "design": {"dopant": "Be", "codopant": "Gd", "share": 75}, "added_cations_1e14_per_cm2": {"Be": 1.81, "Gd": 5.44}, "method": "Learned potentials made this structure. NEP89 quenched the two films, and PET-MAD relaxed them, and then, with every mass set to 25 u, melted the middle of the stack at 5000 K, held it at 3200 K for 4.5 ps, cooled it to 1400 K in 9 ps and then to 100 K, and relaxed it. r²SCAN in VASP at 420 eV (PAW, Γ point, dipole correction) then relaxed it for up to 12 steps, towards 0.12 eV/Å. Atoms tagged 0 stayed where the potentials put them, and those tagged 2 moved as one body. A threshold shift is the vacuum step of a blank, which is the same stack with a layer of HfO₂, less this stack's. The learned potential is poor for open 4f shells, so it melted Y in place of Gd, and only the DFT relaxation tells the two apart. There Gd is trivalent, with its 4f electrons held in the core, so their levels are left out of the gap. Our DFT code has no PAW file of Eu, Gd or Yb with 4f in the core, so VASP calculated these cells. The undoped ones are our DFT code's.", "check_against_measurements": "This method missed its check: for six elements, differences between mean shifts were 0.32 V off, where 0.25 was allowed and predicting no change gives 0.44. That supports a large change's direction, and not its size. The other quantities are unchecked. No measured shift was compared for Be. Measured with Gd alone, in other stacks: about −0.35 V from a cap of unknown dose, though +0.11 V without the gate's silicon overlayer (Caraveo-Frescas et al., Applied Physics Letters, 2012).", "limits": "There is no silicon channel, gate metal or fixed charge, and the layer was put at the interface by hand. The potentials have no explicit long-range electrostatics. PET-MAD's energies favour large dipoles more than r²SCAN's do, so it probably exaggerates differences between layers. The slab's free faces can set its gap. The melt's height is fixed by an assumed volume for each oxide, which the added thickness mostly repeats.", "note": "This is one small glass. Its step scatters from glass to glass by 0.6 to 1.2 V, depending on the layer, so only the mean of many is a prediction. A state's shares are of its weight inside VASP's PAW spheres, and another division would give other shares.", "zero_of_the_shifts": "The blank only adds HfO₂ to HfO₂, which should shift nothing, yet its vacuum step lies 0.26 ± 0.05 V from that of the stack with no layer, for an unknown cause. So the zero of these shifts is unsure by about that much, and those from the blank were mostly more negative than the measured ones.", "threshold_shift_of_all_cells_V": {"mean": -0.339, "standard_error": 0.062, "cells": 125, "mean_from_the_stack_with_no_layer": -0.072}, "r2SCAN": {"vacuum_step_hafnia_less_silica_eV": -0.301, "slab_gap_eV": 3.658, "highest_filled_state_shares": {"O": 0.93, "Si": 0.0, "Hf": 0.02, "Be": 0.01, "Gd": 0.05}, "lowest_empty_state_shares": {"O": 0.51, "Si": 0.46, "Hf": 0.0, "Be": 0.0, "Gd": 0.03}, "threshold_shift_V": -0.667, "largest_force_left_eV_per_angstrom": 0.194, "dopants": {"Be": {"effective_coordination_number": 2.93, "oxygen_bond_angstrom": 1.547, "share_of_its_oxygens_on_Si": 0.33, "share_of_its_oxygens_on_Hf": 0.83}, "Gd": {"effective_coordination_number": 5.12, "oxygen_bond_angstrom": 2.28, "share_of_its_oxygens_on_Si": 0.36, "share_of_its_oxygens_on_Hf": 0.55}}, "Si_O_Si_bridges": 44, "oxygens_on_one_Si": 8, "O_O_bonds": 0}, "structure_from_the_learned_potentials": {"cell_angstrom": [10.5, 10.5, 29.0], "elements": "O O O Si O O Si O O Si Si Si O O Si Si O Si O Si O Si Si Si O O Si O Si O O O Si Si O O Si O O Si O O Si O O O O O O O O O O Si O Si Si O O Si O O O O O O O O Si O O O O Hf Hf O O O O O O O O Hf Hf O O Hf O O O Hf O O O O Hf Hf O O O O Hf O Hf O O O Hf O Hf Hf O O O O O Hf Hf Hf O O O Hf Hf O O Hf O Hf O O O Hf O Hf O O O O Hf O Hf O Be Gd O Gd Gd O O O O Gd O Be O O O O Gd O Gd", "tags": "0110111100111100010000100000110111010111101111010000110011100111100010102121122122212112121111111122221112222122121112211221221112222211211222111111111111111111111", "positions_angstrom": [[9.99, 1.163, 5.395], [4.593, 2.519, 12.437], [0.06, 7.228, 11.714], [6.334, 0.602, 7.185], [10.383, 8.274, 9.313], [10.282, 4.746, 11.905], [7.377, 2.502, 14.417], [0.993, 9.522, 11.353], [8.33, 4.993, 7.888], [7.31, 4.896, 9.152], [10.459, 1.521, 9.255], [4.911, 8.836, 9.993], [8.703, 9.162, 10.966], [0.044, 2.729, 10.324], [10.016, 8.405, 7.776], [2.273, 7.023, 7.005], [2.165, 5.665, 6.107], [5.954, 6.439, 11.391], [5.89, 4.426, 8.471], [10.462, 2.546, 6.184], [2.137, 4.033, 8.176], [7.879, 7.685, 5.962], [2.799, 5.633, 14.531], [8.198, 4.75, 6.271], [9.816, 9.944, 7.275], [5.176, 10.099, 6.633], [4.969, 8.501, 6.855], [7.59, 0.715, 6.166], [5.069, 3.967, 12.927], [6.91, 6.184, 10.061], [8.616, 7.689, 7.399], [1.813, 5.988, 13.29], [9.869, 4.179, 10.414], [10.265, 8.583, 10.884], [2.608, 6.528, 8.53], [8.265, 4.03, 10.18], [9.007, 10.452, 5.95], [8.72, 3.354, 14.699], [2.09, 5.461, 10.796], [7.782, 10.17, 9.946], [2.671, 0.879, 11.973], [3.49, 7.952, 6.41], [0.971, 5.888, 11.928], [1.085, 9.131, 16.451], [9.047, 0.744, 9.683], [4.051, 4.59, 14.087], [8.546, 9.016, 5.198], [6.52, 3.778, 13.662], [6.987, 0.029, 8.55], [0.841, 7.789, 7.054], [8.214, 6.169, 5.428], [1.482, 3.083, 5.824], [4.828, 7.532, 10.94], [3.929, 1.126, 13.023], [6.249, 7.796, 6.117], [5.566, 3.624, 7.072], [1.766, 5.277, 9.2], [6.711, 6.946, 12.705], [1.353, 0.692, 9.506], [2.477, 4.132, 6.592], [10.492, 2.224, 7.767], [6.307, 9.638, 10.611], [4.841, 10.329, 13.161], [3.52, 9.701, 10.134], [4.15, 8.965, 16.748], [5.664, 2.043, 7.385], [4.088, 3.887, 6.444], [4.992, 8.235, 8.444], [2.182, 10.463, 10.734], [6.736, 4.058, 6.024], [0.115, 5.172, 9.318], [9.41, 3.754, 5.841], [3.564, 0.377, 21.788], [8.857, 0.326, 19.664], [2.151, 5.634, 22.273], [2.434, 5.644, 20.167], [2.495, 9.056, 20.118], [8.772, 2.135, 23.753], [8.774, 9.131, 23.754], [4.992, 9.337, 19.416], [1.036, 0.384, 21.988], [6.287, 3.885, 21.988], [0.714, 9.135, 23.8], [6.416, 5.469, 18.093], [10.068, 0.383, 23.38], [7.321, 0.362, 18.216], [7.994, 8.006, 17.804], [2.152, 9.134, 22.273], [6.529, 2.22, 15.823], [8.773, 5.635, 23.755], [2.398, 2.129, 20.137], [9.033, 3.889, 19.669], [7.596, 2.14, 20.114], [7.688, 9.104, 20.212], [7.667, 5.742, 19.876], [6.748, 5.725, 16.215], [3.995, 7.387, 19.633], [6.415, 2.187, 18.295], [8.815, 7.378, 21.796], [3.522, 9.131, 23.746], [8.816, 0.379, 21.797], [0.713, 2.135, 23.801], [1.088, 9.165, 18.526], [6.394, 9.936, 15.772], [1.178, 5.614, 18.617], [6.288, 0.386, 21.988], [3.562, 3.881, 21.79], [1.034, 3.884, 21.985], [4.815, 7.384, 23.375], [2.665, 7.177, 18.067], [7.404, 9.135, 22.281], [2.15, 2.135, 22.273], [1.57, 2.089, 16.48], [5.961, 2.134, 23.801], [4.942, 5.554, 19.842], [7.496, 1.129, 13.613], [10.094, 2.172, 19.887], [4.815, 0.383, 23.373], [10.068, 3.883, 23.379], [1.099, 2.056, 18.493], [10.485, 3.926, 18.012], [1.037, 7.383, 21.987], [6.288, 7.385, 21.99], [3.855, 3.885, 19.693], [4.815, 3.883, 23.374], [5.962, 5.633, 23.802], [10.163, 9.13, 19.958], [6.159, 9.099, 17.622], [7.721, 3.754, 18.12], [7.402, 2.135, 22.28], [3.52, 2.132, 23.744], [3.522, 5.635, 23.745], [0.715, 5.633, 23.8], [10.067, 7.383, 23.379], [4.793, 1.131, 17.189], [8.922, 7.487, 19.635], [3.564, 7.379, 21.788], [4.956, 2.084, 19.747], [10.199, 5.589, 19.96], [8.812, 3.882, 21.797], [7.403, 5.634, 22.282], [5.962, 9.136, 23.801], [3.798, 0.384, 19.725], [0.053, 7.324, 18.201], [3.459, 7.598, 16.679], [9.643, 7.929, 16.145], [3.324, 6.874, 15.344], [7.821, 5.84, 14.42], [3.588, 3.158, 16.192], [2.501, 3.907, 18.21], [2.022, 4.614, 15.522], [8.267, 8.074, 14.562], [5.097, 3.877, 17.868], [6.845, 9.501, 13.612], [5.204, 5.009, 11.709], [5.854, 0.842, 16.025], [10.358, 0.366, 18.21], [9.79, 5.866, 15.57], [3.438, 1.531, 14.547], [2.407, 0.332, 18.273], [2.783, 10.477, 16.066], [5.423, 7.242, 18.133], [10.482, 3.839, 15.782]]}, "structure_after_r2SCAN": {"cell_angstrom": [10.5, 10.5, 29.0], "elements": "O O O Si O O Si O O Si Si Si O O Si Si O Si O Si O Si Si Si O O Si O Si O O O Si Si O O Si O O Si O O Si O O O O O O O O O O Si O Si Si O O Si O O O O O O O O Si O O O O Hf Hf O O O O O O O O Hf Hf O O Hf O O O Hf O O O O Hf Hf O O O O Hf O Hf O O O Hf O Hf Hf O O O O O Hf Hf Hf O O O Hf Hf O O Hf O Hf O O O Hf O Hf O O O O Hf O Hf O Be Gd O Gd Gd O O O O Gd O Be O O O O Gd O Gd", "tags": "0110111100111100010000100000110111010111101111010000110011100111100010102121122122212112121111111122221112222122121112211221221112222211211222111111111111111111111", "positions_angstrom": [[9.99, 1.163, 5.395], [4.649, 2.376, 12.069], [0.016, 7.187, 11.66], [6.334, 0.602, 7.185], [10.343, 8.277, 9.313], [10.289, 4.706, 11.898], [7.389, 2.345, 14.061], [0.946, 9.504, 11.336], [8.33, 4.993, 7.888], [7.31, 4.896, 9.152], [10.425, 1.488, 9.233], [4.856, 8.814, 9.98], [8.658, 9.149, 10.982], [0.008, 2.687, 10.314], [10.016, 8.405, 7.776], [2.273, 7.023, 7.005], [2.165, 5.665, 6.107], [5.869, 6.388, 11.254], [5.89, 4.426, 8.471], [10.462, 2.546, 6.184], [2.137, 4.033, 8.176], [7.879, 7.685, 5.962], [2.891, 5.56, 14.336], [8.198, 4.75, 6.271], [9.816, 9.944, 7.275], [5.176, 10.099, 6.633], [4.969, 8.501, 6.855], [7.59, 0.715, 6.166], [5.057, 3.825, 12.629], [6.906, 6.232, 9.973], [8.616, 7.689, 7.399], [1.805, 6.03, 13.227], [9.865, 4.15, 10.407], [10.215, 8.565, 10.885], [2.608, 6.528, 8.53], [8.251, 4.05, 10.199], [9.007, 10.452, 5.95], [8.745, 3.183, 14.313], [2.084, 5.432, 10.78], [7.752, 10.158, 9.952], [2.601, 0.896, 11.831], [3.49, 7.952, 6.41], [0.951, 5.875, 11.894], [1.217, 8.959, 16.107], [9.034, 0.7, 9.665], [3.986, 4.42, 13.747], [8.546, 9.016, 5.198], [6.494, 3.637, 13.376], [6.987, 0.029, 8.55], [0.841, 7.789, 7.054], [8.214, 6.169, 5.428], [1.482, 3.083, 5.824], [4.722, 7.475, 10.864], [3.958, 1.046, 12.764], [6.249, 7.796, 6.117], [5.566, 3.624, 7.072], [1.764, 5.269, 9.192], [6.596, 6.873, 12.577], [1.298, 0.628, 9.423], [2.477, 4.132, 6.592], [10.492, 2.224, 7.767], [6.272, 9.575, 10.577], [4.731, 10.16, 12.901], [3.455, 9.663, 10.059], [4.276, 8.82, 16.514], [5.664, 2.043, 7.385], [4.088, 3.887, 6.444], [4.992, 8.235, 8.444], [2.122, 10.422, 10.655], [6.736, 4.058, 6.024], [0.11, 5.15, 9.312], [9.41, 3.754, 5.841], [3.627, 0.201, 21.393], [8.94, 0.152, 19.293], [2.214, 5.458, 21.878], [2.502, 5.465, 19.79], [2.565, 8.876, 19.724], [8.835, 1.959, 23.357], [8.837, 8.955, 23.359], [5.068, 9.173, 19.104], [1.099, 0.208, 21.592], [6.35, 3.709, 21.593], [0.777, 8.959, 23.404], [6.492, 5.296, 17.805], [10.131, 0.207, 22.985], [7.408, 0.211, 17.867], [8.106, 7.825, 17.457], [2.215, 8.958, 21.878], [6.595, 2.04, 15.486], [8.836, 5.459, 23.36], [2.469, 1.937, 19.766], [9.128, 3.721, 19.297], [7.68, 1.966, 19.746], [7.759, 8.925, 19.811], [7.756, 5.573, 19.526], [6.793, 5.556, 15.92], [4.076, 7.22, 19.282], [6.5, 2.028, 17.987], [8.878, 7.202, 21.4], [3.585, 8.956, 23.351], [8.879, 0.203, 21.402], [0.776, 1.959, 23.406], [1.162, 9.022, 18.171], [6.473, 9.766, 15.484], [1.279, 5.436, 18.227], [6.351, 0.21, 21.592], [3.625, 3.705, 21.395], [1.097, 3.708, 21.59], [4.878, 7.208, 22.98], [2.809, 6.937, 17.697], [7.467, 8.959, 21.885], [2.213, 1.959, 21.877], [1.64, 1.943, 16.122], [6.024, 1.958, 23.406], [5.012, 5.386, 19.493], [7.466, 0.995, 13.204], [10.171, 1.998, 19.508], [4.878, 0.207, 22.978], [10.131, 3.707, 22.984], [1.172, 1.883, 18.13], [10.563, 3.74, 17.652], [1.1, 7.207, 21.592], [6.352, 7.209, 21.594], [3.934, 3.714, 19.353], [4.878, 3.708, 22.979], [6.025, 5.457, 23.407], [10.233, 8.97, 19.591], [6.279, 8.93, 17.357], [7.797, 3.589, 17.78], [7.465, 1.959, 21.884], [3.583, 1.956, 23.348], [3.585, 5.459, 23.349], [0.778, 5.457, 23.404], [10.13, 7.207, 22.984], [4.888, 0.967, 16.901], [9.034, 7.312, 19.267], [3.627, 7.204, 21.393], [5.026, 1.913, 19.416], [10.287, 5.41, 19.558], [8.876, 3.706, 21.402], [7.466, 5.459, 21.886], [6.025, 8.96, 23.406], [3.874, 0.226, 19.345], [0.183, 7.168, 17.868], [3.655, 7.434, 16.399], [9.746, 7.802, 15.789], [3.63, 6.753, 15.041], [7.868, 5.671, 14.124], [3.681, 3.044, 15.903], [2.575, 3.696, 17.893], [2.101, 4.626, 15.398], [8.377, 7.931, 14.177], [5.192, 3.705, 17.569], [6.844, 9.298, 13.32], [5.193, 4.908, 11.442], [5.95, 0.667, 15.752], [10.424, 0.192, 17.837], [9.857, 5.708, 15.226], [3.561, 1.508, 14.274], [2.477, 0.176, 17.901], [2.921, 10.297, 15.691], [5.539, 7.085, 17.832], [10.546, 3.655, 15.418]]}, "run_times": ["melt and quench of 2 cells with the learned potential PET-MAD, 64 runs (163 atoms): 2,070 to 7,181 s each on 4 vCPUs (AMD EPYC, Intel Xeon).", "r²SCAN relaxation in VASP, 127 runs (163 atoms): 736 to 7,932 s each on 16 vCPUs (AMD EPYC, Intel Xeon).", "HSE06 single point in VASP, 4 runs (163 atoms): 1,262 to 3,246 s each on 16 vCPUs (AMD EPYC)."]}